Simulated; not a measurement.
{"formula": "CaScBO4", "space_group": "P2_1/m", "property": "effective masses", "method": {"name": "r²SCAN without spin–orbit coupling or phonons, as the bare bands' conductivity masses, averaged over each edge's carriers at 300 K", "program": "The DFT code and BoltzTraP2 26.3.1", "known_error": "In our tests against HSE06 with spin–orbit coupling, r²SCAN's mean masses were 8% off for the electrons of 12 semiconductors and 13% off for the holes of nine, which were mostly too light."}, "notes": ["A carrier's mass is the harmonic mean over directions.", "The distance to the next band is the least at one k-point, among the states within 0.1 eV of the edge.", "Coordinates of k are in the reciprocal axes of the conventional cell.", "The remaining notes are on the crystal's structure and ground state.", "The gap in r²SCAN is typically 20 to 30% too narrow, by our tests."], "structure": {"cell": {"a": 4.837, "b": 5.055, "c": 6.23, "beta": 107.66}, "sites": [["Ca", "2e", 0.2092, 0.25, 0.4267], ["Sc", "2e", 0.2868, 0.25, 0.9574], ["B", "2e", 0.7339, 0.25, 0.8149], ["O", "2e", 0.9101, 0.25, 0.0542], ["O", "2e", 0.9231, 0.25, 0.6681], ["O", "4f", 0.4656, 0.5197, 0.2262]], "relaxed_in": "r²SCAN", "starting_structure": "a calculated one from the Alexandria database"}, "values": {"electron_mass_mₑ": 1.4, "electron_masses_by_direction_mₑ": {"at 4° from the normal to the bc plane": 5.6, "across that direction": 1.1}, "electron_density_of_states_mass_mₑ": 2.1, "effective_density_of_conduction_states_at_300_K_per_cm3": 7.5e+19, "conduction_bottom_at": "zone-boundary point k = (0.5, 0, 0)", "distance_to_the_next_conduction_band_eV": 1.01, "hole_mass_mₑ": 1.8, "hole_masses_by_direction_mₑ": {"along b": 0.71, "at 5° from [101]": 4.2, "at 10° from [10−1]": 19}, "hole_density_of_states_mass_mₑ": 3.3, "effective_density_of_valence_states_at_300_K_per_cm3": 1.5e+20, "valence_top_at": "Γ", "distance_to_the_next_valence_band_eV": 0.62}, "ground_state": {"method": "r²SCAN", "program": "dft", "energy_above_hull_meV_per_atom": 86, "magnetic_order": "none"}, "notes_on_the_results": {"notes": ["The remaining notes are on the crystal's structure and ground state.", "The crystal lies 86 meV per atom above another structure of this formula, a measured one (COD 7044319) in space group Pnma."]}, "run_times": {"this_property": ["r²SCAN single point with band energies, 5 runs (14 atoms, 60 k-points): from 7 s (bands at 255 k-points) to 54 s (bands at 320 k-points) on 16 vCPUs, summing to 94 s.", "BoltzTraP2, band interpolation and Boltzmann transport (14 atoms, 2 bands, 616 irreducible k-points): 10 s on 4 vCPUs (Intel Xeon).", "Together these used 26 vCPU-minutes."]}}